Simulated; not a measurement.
{"formula": "Zr2CuGe4", "space_group": "Cmcm", "property": "Seebeck coefficient against doping and temperature", "of": {"carriers": "electrons"}, "method": {"name": "Boltzmann equation at a constant relaxation time, on HSE06's bands with spin–orbit coupling, as our own script fitted them to its levels and r²SCAN's", "program": "The DFT code and BoltzTraP2 26.3.1", "known_error": "In our tests on five undoped semimetals at 300 K, it had the wrong sign in two, and missed the measured coefficients by 8 to 79 μV/K, while it gave another, Fe₂VAl, a false gap of about 1 eV. In later tests with the DFT code on ScAs and WSi₂, whose bands overlap by over 1 eV, it had the right signs, and missed their small coefficients by up to 7 μV/K. Our only test on a doped crystal whose bands overlap by over 0.1 eV in r²SCAN was Cu₃SbSe₄, which is really a semiconductor, and there it missed measured coefficients by up to 370 μV/K."}, "notes": ["Each mass is that of one parabolic band with as many electrons and the same conductivity or Seebeck coefficient. Those are of the electrons alone, and count the undoped crystal's own among them.", "The values without an axis are for grains of all orientations side by side.", "While one sign of carrier conducts, the coefficient depends on how the relaxation time changes with energy, and not on its length. The second set of values has scattering in proportion to the density of states, which in doped crystals missed measurements by more, nearly always falling short, and sometimes had the wrong sign. Among undoped semimetals it had the measured sign in CoSi, NbP, NbAs, TaAs and ScAs, but on r²SCAN's bands not in Fe₂VAl.", "Doping only moves the Fermi level in the static crystal's bands, which is crude at 10²¹ per cm³. Phonon drag and polarons are left out, and whether the crystal can be so doped or so heated isn't calculated."], "caution": "Some of these results are doubtful; see the notes after them.", "values": {"seebeck_coefficient_microvolt_per_K": null}, "structure": {"cell": {"a": 3.798, "b": 33.625, "c": 3.776}, "sites": [["Zr", "4c", 0, 0.0479, 0.25], ["Zr", "4c", 0, 0.322, 0.25], ["Cu", "4c", 0, 0.7499, 0.25], ["Ge", "4c", 0, 0.2035, 0.25], ["Ge", "4c", 0, 0.4737, 0.25], ["Ge", "4c", 0, 0.6133, 0.25], ["Ge", "4c", 0, 0.8864, 0.25]], "relaxed_in": "r²SCAN", "starting_structure": "a calculated one from the Materials Project"}, "ground_state": {"method": "r²SCAN", "program": "dft", "energy_above_hull_meV_per_atom": 0, "magnetic_order": "none"}, "notes_on_the_results": {"notes": ["The interpolation misses further points by about 12 meV, which is more than our check allows. So the figures are only a guide, and aren't counted as this crystal's values.", "The bands are r²SCAN's, corrected by a fit to HSE06's own levels at 63 k-points. Near the edges the fit misses a point that is left out of it by about 13 meV, on average.", "The bands have an overlap of 3.23 eV, against an overlap of 2.39 eV in r²SCAN with spin–orbit coupling. A narrow gap or an overlap can change much with the method, and these results with it.", "Within 0.3 eV of their bottom, the conduction bands have minima at the zone-boundary point k = (0.5, 0.5, 0.5) (one valley). Here k is in the reciprocal axes of the conventional cell. Valleys with a barrier of under 15 meV between them count as one.", "BoltzTraP2 interpolated the bands from 763 k-points that symmetry leaves distinct, and misses further points in and around the overlap by about 12 meV.", "If the real crystal has a gap, even HSE06 may leave it too narrow or closed, since the structure was relaxed without one, which can move the bonds that set it.", "The undoped crystal's own electrons and holes change the coefficient by 10 μV/K or more up to 10²⁰ per cm³ at 300 K, up to 10²⁰ at 600 K and up to 10²¹ at 900 K, and the second set's often at heavier doping and lower temperature too. Those values, of which some even have their sign reversed, hang on the overlap, and on giving electrons and holes the same relaxation time.", "The undoped values hang on the overlap, and the coefficient above all on the assumption that electrons and holes have the same relaxation time. At 300, 600 and 900 K the two sets disagree even in its sign, so the bands alone don't settle it.", "No doping that was calculated gives the coefficient the carriers' own sign, so they have no power factor."]}, "run_times": {"this_property": ["r²SCAN+SOC single point with band energies, 17 runs (14 atoms, 216 k-points): from 31 s (bands at 9 k-points) to 1.7 min (bands at 55 k-points) on 16 vCPUs, summing to 15 min.", "Gaussian-process model of a hybrid's correction to the bands, 5 runs: 1 to 3 s each on 4 vCPUs (AMD EPYC), summing to 9 s.", "HSE06+SOC single point with band energies, 9 runs (14 atoms, 25 k-points, bands at 6 k-points, light settings): 62 to 83 s each on 32 vCPUs (AMD EPYC), summing to 11 min.", "BoltzTraP2, band interpolation and Boltzmann transport (14 atoms, 29 bands, 763 irreducible k-points): 31 s on 4 vCPUs (AMD EPYC).", "BoltzTraP2, band interpolation and search for valleys (14 atoms, 29 bands, 763 irreducible k-points): 17 s on 4 vCPUs (AMD EPYC).", "Together these used 10 vCPU-hours."]}}